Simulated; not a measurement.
{"material": "amorphous SiO₂/largely crystalline HfO₂ with an oxide layer of 75% C and 25% Ag", "family": "dipole layers between amorphous silica and largely crystalline hafnia", "design": {"dopant": "C", "codopant": "Ag", "share": 25}, "added_cations_1e14_per_cm2": {"Ag": 1.81, "C": 5.44}, "method": "Learned potentials made this structure. NEP89 quenched the two films, and PET-MAD relaxed them, and then, with every mass set to 25 u, melted the middle of the stack at 5000 K, held it at 3200 K for 4.5 ps, cooled it to 1400 K in 9 ps and then to 100 K, and relaxed it. r²SCAN at 500 eV (PAW, Γ point, dipole correction) then relaxed it for up to 12 steps, towards 0.12 eV/Å. Atoms tagged 0 stayed where the potentials put them, and those tagged 2 moved as one body. The undoped stacks' and crystalline oxides' values were calculated beforehand in the DFT code, with the same PAW files. A threshold shift is the vacuum step of a blank, which is the same stack with a layer of HfO₂, less this stack's. In trials with C alone, no chain of bonds joined the silica to the hafnia in 12 of 16 cells. The shift of such a cell is that of two separate faces with the oxide between them, and not of a bonded gate stack. About half of the carbon was free CO₂.", "check_against_measurements": "This method missed its check: for six elements, differences between mean shifts were 0.32 V off, where 0.25 was allowed and predicting no change gives 0.44. That supports a large change's direction, and not its size. The other quantities are unchecked. No measured shift was compared for Ag. No measured shift was compared for C.", "limits": "There is no silicon channel, gate metal or fixed charge, and the layer was put at the interface by hand. The potentials have no explicit long-range electrostatics. PET-MAD's energies favour large dipoles more than r²SCAN's do, so it probably exaggerates differences between layers. The slab's free faces can set its gap. The melt's height is fixed by an assumed volume for each oxide, which the added thickness mostly repeats.", "note": "This is one small glass. Its step scatters from glass to glass by 0.6 to 1.2 V, depending on the layer, so only the mean of many is a prediction. A state's shares are as the DFT code divides it among the atoms, and another division would give other shares.", "zero_of_the_shifts": "The blank only adds HfO₂ to HfO₂, which should shift nothing, yet its vacuum step lies 0.26 ± 0.05 V from that of the stack with no layer, for an unknown cause. So the zero of these shifts is unsure by about that much, and those from the blank were mostly more negative than the measured ones.", "threshold_shift_of_all_cells_V": {"mean": -0.97, "standard_error": 0.121, "cells": 117, "mean_from_the_stack_with_no_layer": -0.696}, "r2SCAN": {"vacuum_step_hafnia_less_silica_eV": 0.371, "slab_gap_eV": 3.407, "highest_filled_state_shares": {"Si": 0.0, "O": 0.95, "Hf": 0.04, "C": 0.0, "Ag": 0.0}, "lowest_empty_state_shares": {"Si": 0.13, "O": 0.57, "Hf": 0.02, "C": 0.04, "Ag": 0.24}, "threshold_shift_V": -2.454, "largest_force_left_eV_per_angstrom": 0.697, "dopants": {"Ag": {"effective_coordination_number": 2.72, "oxygen_bond_angstrom": 2.25, "share_of_its_oxygens_on_Si": 0.17, "share_of_its_oxygens_on_Hf": 0.5}, "C": {"effective_coordination_number": 2.16, "oxygen_bond_angstrom": 1.179, "share_of_its_oxygens_on_Si": 0.0, "share_of_its_oxygens_on_Hf": 0.23}}, "Si_O_Si_bridges": 46, "oxygens_on_one_Si": 4, "O_O_bonds": 0}, "structure_from_the_learned_potentials": {"cell_angstrom": [10.5, 10.5, 30.0], "elements": "Si Si Si O O Si O Si O O O O O Si O Si O Si O O O Si O O Si O O O O O Si Si Si O Si Si O Si O O O O Si O Si O O O O O Si Si O O O Si Si O O O Si O O Si O O O O O O O O Hf O O O Hf O O O O O O O O O O O Hf Hf O O O O Hf O Hf Hf Hf Hf Hf O O O O Hf O Hf O Hf Hf O O O O Hf O O Hf O Hf Hf Hf O O Hf Hf O Hf Hf O O O O Hf O O O O O O O O O C O C Ag O C C O O O O O O O C Ag O O C O O", "tags": "100000100111101010100010000011111100110000011010001111111110111101101000122212212212222111111221112121211212122211211122211221112212212111221221111111111111111111111", "positions_angstrom": [[4.906, 5.883, 11.996], [4.351, 6.326, 8.918], [2.448, 8.462, 8.069], [2.838, 4.144, 6.229], [7.627, 9.33, 5.371], [5.653, 1.527, 7.818], [4.841, 1.004, 9.117], [7.677, 0.293, 6.066], [6.146, 0.677, 6.499], [1.351, 4.912, 12.248], [8.279, 7.445, 12.264], [4.206, 6.388, 10.59], [4.994, 6.887, 13.307], [7.079, 5.138, 6.171], [8.69, 10.031, 12.087], [1.261, 4.443, 6.479], [2.708, 4.003, 10.174], [0.442, 7.311, 6.42], [3.017, 0.316, 10.855], [1.574, 8.473, 6.686], [0.241, 3.421, 5.678], [9.214, 2.897, 5.994], [9.118, 5.009, 11.882], [8.537, 1.519, 5.335], [8.112, 7.9, 6.001], [5.745, 7.101, 8.76], [7.882, 7.853, 7.622], [10.353, 6.924, 7.87], [0.226, 3.568, 10.302], [0.481, 0.476, 11.184], [0.064, 7.604, 9.377], [9.587, 10.308, 10.723], [7.951, 6.076, 11.521], [0.237, 6.353, 10.395], [7.291, 6.694, 8.611], [4.309, 4.074, 6.908], [7.337, 6.734, 14.756], [8.191, 8.839, 13.061], [3.362, 9.729, 8.417], [4.557, 2.524, 7.22], [8.149, 4.062, 5.61], [8.451, 0.153, 7.483], [8.473, 1.536, 8.352], [9.649, 8.852, 9.948], [3.268, 0.635, 9.297], [7.405, 5.312, 7.763], [1.495, 8.347, 9.357], [3.285, 7.091, 7.983], [7.002, 2.208, 8.422], [9.685, 7.836, 5.567], [6.005, 7.663, 14.383], [0.065, 4.947, 11.17], [8.091, 6.476, 9.958], [3.993, 4.578, 12.416], [8.158, 7.934, 17.013], [8.624, 7.437, 15.526], [1.893, 0.809, 11.932], [8.917, 0.977, 9.81], [1.885, 0.084, 13.337], [4.376, 4.826, 8.342], [2.641, 3.922, 11.795], [6.468, 5.463, 11.744], [2.24, 2.413, 12.203], [1.507, 3.359, 9.263], [0.984, 4.418, 8.098], [2.12, 1.843, 8.89], [1.752, 8.175, 15.105], [9.368, 2.627, 7.592], [9.038, 8.671, 14.453], [7.318, 6.586, 5.437], [1.026, 5.926, 5.841], [5.529, 4.662, 5.982], [3.71, 9.641, 20.476], [3.691, 6.362, 22.843], [6.178, 1.116, 24.602], [3.691, 9.861, 22.844], [0.286, 2.827, 20.226], [6.22, 6.362, 22.645], [0.973, 6.358, 22.666], [6.916, 1.378, 19.96], [6.177, 4.613, 24.599], [3.379, 1.108, 24.662], [0.374, 3.174, 14.6], [8.618, 8.11, 24.665], [0.933, 4.608, 24.622], [6.178, 8.118, 24.595], [8.948, 2.855, 22.85], [2.678, 5.852, 19.55], [0.567, 9.81, 20.441], [9.598, 0.397, 17.454], [4.832, 8.055, 21.048], [10.298, 1.085, 21.071], [9.971, 6.588, 15.733], [6.22, 9.869, 22.641], [2.23, 6.359, 24.245], [2.596, 3.766, 14.881], [5.938, 6.472, 20.418], [0.962, 6.508, 20.51], [10.065, 1.107, 23.145], [3.622, 0.772, 17.696], [7.471, 9.86, 24.23], [7.661, 0.099, 17.252], [0.975, 9.86, 22.664], [10.484, 4.74, 20.884], [5.007, 4.641, 20.916], [2.23, 2.857, 24.245], [0.761, 4.604, 17.128], [10.062, 4.606, 23.148], [4.363, 1.038, 21.01], [7.471, 6.36, 24.232], [2.23, 9.859, 24.246], [8.947, 9.858, 22.848], [5.112, 0.311, 16.559], [0.495, 9.28, 17.064], [6.222, 2.858, 22.642], [4.058, 2.913, 20.32], [6.727, 8.289, 19.143], [10.034, 7.98, 20.977], [7.47, 2.856, 24.231], [3.378, 8.109, 24.662], [4.809, 4.611, 23.126], [6.172, 9.24, 17.397], [8.665, 7.75, 19.13], [0.975, 2.853, 22.663], [3.693, 2.86, 22.846], [0.984, 7.406, 16.811], [1.193, 10.182, 15.176], [10.022, 0.649, 15.535], [4.808, 8.113, 23.124], [4.81, 1.111, 23.125], [8.315, 3.209, 20.158], [0.934, 8.11, 24.622], [8.617, 4.606, 24.663], [4.474, 9.616, 18.65], [10.064, 8.109, 23.147], [7.825, 6.183, 20.026], [2.174, 3.083, 20.075], [0.076, 6.887, 18.669], [0.934, 1.111, 24.622], [8.62, 1.106, 24.664], [2.842, 6.875, 17.58], [8.948, 6.359, 22.853], [3.377, 4.611, 24.66], [10.209, 2.013, 18.479], [6.997, 2.017, 12.289], [4.334, 2.442, 18.463], [5.616, 3.872, 15.636], [6.728, 0.667, 15.031], [9.52, 9.668, 19.164], [7.615, 2.282, 20.075], [10.119, 4.378, 17.04], [5.99, 1.465, 12.484], [6.175, 3.132, 14.93], [2.291, 0.833, 16.277], [5.068, 4.615, 16.325], [7.999, 2.562, 12.112], [8.99, 4.164, 16.976], [4.672, 6.375, 18.715], [3.406, 6.369, 18.615], [1.693, 6.695, 13.602], [5.463, 8.175, 15.788], [6.625, 8.979, 13.534], [1.487, 3.45, 14.747], [2.08, 8.344, 20.619], [2.156, 0.139, 19.459]]}, "structure_after_r2SCAN": {"cell_angstrom": [10.5, 10.5, 30.0], "elements": "Si Si Si O O Si O Si O O O O O Si O Si O Si O O O Si O O Si O O O O O Si Si Si O Si Si O Si O O O O Si O Si O O O O O Si Si O O O Si Si O O O Si O O Si O O O O O O O O Hf O O O Hf O O O O O O O O O O O Hf Hf O O O O Hf O Hf Hf Hf Hf Hf O O O O Hf O Hf O Hf Hf O O O O Hf O O Hf O Hf Hf Hf O O Hf Hf O Hf Hf O O O O Hf O O O O O O O O O C O C Ag O C C O O O O O O O C Ag O O C O O", "tags": "100000100111101010100010000011111100110000011010001111111110111101101000122212212212222111111221112121211212122211211122211221112212212111221221111111111111111111111", "positions_angstrom": [[4.766, 5.807, 11.945], [4.351, 6.326, 8.918], [2.448, 8.462, 8.069], [2.838, 4.144, 6.229], [7.627, 9.33, 5.371], [5.653, 1.527, 7.818], [4.82, 1.017, 9.115], [7.677, 0.293, 6.066], [6.146, 0.677, 6.499], [1.265, 4.792, 12.175], [8.361, 7.338, 12.291], [4.104, 6.322, 10.541], [4.6, 6.837, 13.19], [7.079, 5.138, 6.171], [8.576, 9.948, 12.022], [1.261, 4.443, 6.479], [2.667, 3.876, 10.153], [0.442, 7.311, 6.42], [2.96, 0.302, 10.819], [1.574, 8.473, 6.686], [0.241, 3.421, 5.678], [9.214, 2.897, 5.994], [9.014, 4.878, 11.791], [8.537, 1.519, 5.335], [8.112, 7.9, 6.001], [5.745, 7.101, 8.76], [7.882, 7.853, 7.622], [10.353, 6.924, 7.87], [0.159, 3.486, 10.227], [0.411, 0.445, 11.142], [0.062, 7.569, 9.388], [9.521, 10.257, 10.712], [7.889, 6.023, 11.526], [0.191, 6.284, 10.372], [7.291, 6.694, 8.611], [4.309, 4.074, 6.908], [6.885, 6.687, 14.58], [7.96, 8.762, 12.952], [3.362, 9.729, 8.417], [4.557, 2.524, 7.22], [8.149, 4.062, 5.61], [8.451, 0.153, 7.483], [8.473, 1.536, 8.352], [9.628, 8.807, 9.928], [3.241, 0.633, 9.277], [7.405, 5.312, 7.763], [1.494, 8.314, 9.357], [3.285, 7.091, 7.983], [7.002, 2.208, 8.422], [9.685, 7.836, 5.567], [5.641, 7.691, 14.143], [-0.022, 4.856, 11.108], [8.042, 6.464, 9.972], [3.936, 4.442, 12.346], [7.612, 7.828, 16.873], [8.131, 7.367, 15.414], [1.823, 0.72, 11.916], [8.871, 0.943, 9.802], [1.773, -0.075, 13.269], [4.376, 4.826, 8.342], [2.563, 3.805, 11.77], [6.367, 5.523, 11.759], [2.163, 2.318, 12.222], [1.462, 3.296, 9.224], [0.984, 4.418, 8.098], [2.072, 1.794, 8.808], [1.275, 8.052, 14.933], [9.368, 2.627, 7.592], [8.549, 8.685, 14.465], [7.318, 6.586, 5.437], [1.026, 5.926, 5.841], [5.529, 4.662, 5.982], [3.127, 9.51, 20.209], [3.01, 6.244, 22.606], [5.497, 0.997, 24.365], [3.01, 9.743, 22.607], [-0.335, 2.734, 20.032], [5.54, 6.244, 22.408], [0.292, 6.24, 22.429], [6.464, 1.001, 19.74], [5.496, 4.495, 24.362], [2.698, 0.99, 24.426], [0.18, 3.1, 14.442], [7.937, 7.991, 24.428], [0.252, 4.49, 24.385], [5.497, 8.0, 24.358], [8.267, 2.737, 22.614], [2.082, 5.741, 19.334], [-0.013, 9.724, 20.227], [9.179, 0.325, 17.202], [4.218, 7.924, 20.798], [9.648, 0.976, 20.831], [9.455, 6.481, 15.568], [5.539, 9.75, 22.404], [1.549, 6.241, 24.008], [2.299, 3.846, 15.015], [5.285, 6.304, 20.248], [0.351, 6.407, 20.282], [9.384, 0.988, 22.908], [3.149, 0.771, 17.557], [6.79, 9.742, 23.993], [7.262, 0.054, 16.907], [0.294, 9.742, 22.428], [9.836, 4.645, 20.631], [4.349, 4.535, 20.716], [1.549, 2.739, 24.008], [0.016, 4.378, 17.042], [9.382, 4.488, 22.911], [3.772, 0.908, 20.757], [6.79, 6.241, 23.995], [1.549, 9.741, 24.009], [8.266, 9.739, 22.612], [4.721, 0.444, 16.484], [0.108, 9.22, 16.875], [5.542, 2.74, 22.406], [3.433, 2.804, 20.165], [6.255, 8.49, 18.962], [9.402, 7.882, 20.742], [6.79, 2.738, 23.994], [2.697, 7.991, 24.425], [4.128, 4.493, 22.889], [5.699, 9.286, 17.186], [8.064, 7.707, 18.96], [0.294, 2.735, 22.426], [3.012, 2.742, 22.61], [0.452, 7.307, 16.641], [0.854, 10.098, 15.036], [9.697, 0.584, 15.285], [4.127, 7.995, 22.887], [4.129, 0.993, 22.888], [7.585, 3.028, 19.839], [0.253, 7.992, 24.386], [7.936, 4.488, 24.426], [3.883, 9.513, 18.37], [9.383, 7.991, 22.91], [7.133, 6.109, 19.722], [1.551, 2.949, 19.883], [-0.492, 6.823, 18.447], [0.253, 0.992, 24.385], [7.939, 0.987, 24.427], [2.276, 6.624, 17.301], [8.267, 6.24, 22.616], [2.696, 4.492, 24.423], [9.661, 1.95, 18.24], [6.316, 1.963, 12.074], [3.802, 2.464, 18.314], [5.586, 4.141, 15.418], [6.353, 1.009, 15.014], [9.03, 9.593, 18.875], [7.034, 1.998, 19.797], [9.41, 4.124, 16.771], [5.471, 1.337, 12.567], [6.064, 3.453, 14.603], [1.889, 0.832, 16.096], [5.111, 4.818, 16.224], [7.16, 2.583, 11.6], [8.312, 3.892, 16.504], [4.082, 6.267, 18.509], [2.82, 6.21, 18.388], [1.486, 6.581, 13.494], [5.078, 8.342, 15.469], [6.335, 8.804, 13.106], [1.239, 3.451, 14.748], [1.475, 8.232, 20.384], [1.574, 0.065, 19.263]]}, "run_times": ["melt and quench of 2 cells with the learned potential PET-MAD, 64 runs (165 atoms): 2,186 to 5,695 s each on 4 vCPUs (AMD EPYC, Intel Xeon).", "r²SCAN relaxation, 126 runs (165 atoms): 220 to 1,682 s each on 16 vCPUs (AMD EPYC, Intel Xeon).", "HSE06 single point, 4 runs (165 atoms): 579 to 944 s each on 16 vCPUs (AMD EPYC, Intel Xeon)."]}